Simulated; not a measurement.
{"formula": "MnIr3", "space_group": "Pmm2", "property": "magnetic ground state among collinear orders", "method": {"name": "r²SCAN", "program": "dft", "known_error": "On metals of V to Ni other than oxides and halides in our tests, it told rightly whether a magnet has a net moment or is an antiferromagnet in 82 of 96, made strong magnets' net moments 14% too large on average, and gave moments to 13 of 22 that have no magnetic order. Its competing phases and elements may have used any of our builds. Put on one zero, their energies agreed within 0.13 meV per atom in nine of ten, but about one magnetic run in fifty ended in another state."}, "notes": ["The moments are spins alone, and a site's is that within a sphere whose radius is about 0.4 of its atom's shortest bond.", "A label such as Ir1 counts that element's sites, in the structure's order.", "The values with spin–orbit coupling rest on a further run, with no atom moved and the spins started along c. All the others leave it out.", "Plain r²SCAN's moments in the antiferromagnetic metals that we tested were about right where the measured ones are large, but 1 to 2 μB too high where those are about 2 μB or less. Plain r²SCAN also gives moments, small or large, to many metals that have no magnetic order."], "caution": "Some of these results are doubtful; see the notes after them.", "structure": {"cell": {"a": 2.736, "b": 4.353, "c": 4.702}, "sites": [["Mn", "1a", 0, 0, 0], ["Ir", "1b", 0, 0.5, 0.3401], ["Ir", "1c", 0.5, 0, 0.5007], ["Ir", "1d", 0.5, 0.5, 0.8417]], "relaxed_in": "r²SCAN", "starting_structure": "a calculated one from the Alexandria database"}, "values": {"magnetic_order": "antiferromagnetic", "kind_of_order_is_decided_in_this_method": true, "net_moment_μB_per_formula_unit": 0.0, "site_moments_μB": {"Mn": [3.58, -3.58], "Ir1": [0.06, -0.06]}, "with_spin_orbit": {"sizes_of_spin_moments_μB": {"Mn": 3.55}}, "without_it_on_the_same_k_points": {"sizes_of_spin_moments_μB": {"Mn": 3.56}}, "list_of_orders": [{"order": "the ground state's order (spins opposed in all of the Mn–Mn pairs at 2.74 Å, none at 4.36 Å and none at 4.68 Å)", "energy_meV_per_magnetic_atom": -265}, {"order": "spins opposed in all of the Mn–Mn pairs at 2.74 Å, none at 4.36 Å and all at 4.68 Å", "energy_meV_per_magnetic_atom": -243}, {"order": "spins opposed in none of the Mn–Mn pairs at 2.74 Å, none at 4.36 Å and all at 4.68 Å", "energy_meV_per_magnetic_atom": -155}, {"order": "spins opposed in half of the Mn–Mn pairs at 2.74 Å, all at 4.36 Å and none at 4.68 Å", "energy_meV_per_magnetic_atom": -152}, {"order": "parallel spins", "energy_meV_per_magnetic_atom": 0}]}, "ground_state": {"method": "r²SCAN", "program": "dft", "energy_above_hull_meV_per_atom": 37}, "notes_on_the_results": {"notes": ["By their coarse meshes of k-points, the list's energies can be several meV off.", "Another structure of this formula, one built by analogy with a form of FeIr₃, in space group I4/mmm, lies 21 meV per atom below the crystal.", "Spins are opposed in all of the Mn–Mn pairs at 2.74 Å. The spins form alternating (100) layers, 2.7 Å apart.", "This is the lowest state found from nine collinear starts. The list's distances and energies, per Mn, are from rougher runs with fewer k-points, on the structure relaxed from parallel spins. With the two compared states relaxed and with the full k-points, this state lies 277 meV per Mn below parallel spins. The list leaves out further states, from −151 up."]}}